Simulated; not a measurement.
{"material": "amorphous SiO₂/largely crystalline HfO₂ with an oxide layer of 75% Y and 25% Ge", "family": "dipole layers between amorphous silica and largely crystalline hafnia", "design": {"dopant": "Y", "codopant": "Ge", "share": 25}, "added_cations_1e14_per_cm2": {"Ge": 1.81, "Y": 5.44}, "method": "Learned potentials made this structure. NEP89 quenched the two films, and PET-MAD relaxed them, and then, with every mass set to 25 u, melted the middle of the stack at 5000 K, held it at 3200 K for 4.5 ps, cooled it to 1400 K in 9 ps and then to 100 K, and relaxed it. r²SCAN at 500 eV (PAW, Γ point, dipole correction) then relaxed it for up to 12 steps, towards 0.12 eV/Å. Atoms tagged 0 stayed where the potentials put them, and those tagged 2 moved as one body. The undoped stacks' and crystalline oxides' values were calculated beforehand in the DFT code, with the same PAW files. A threshold shift is the vacuum step of a blank, which is the same stack with a layer of HfO₂, less this stack's.", "check_against_measurements": "This method missed its check: for six elements, differences between mean shifts were 0.32 V off, where 0.25 was allowed and predicting no change gives 0.44. That supports a large change's direction, and not its size. The other quantities are unchecked. No measured shift was compared for Ge. Measured with Y alone, in other stacks: −0.14 V for 0.1 nm of its oxide, and −0.22 V for 0.7 nm (Zheng et al., IEEE Transactions on Electron Devices, 2022).", "limits": "There is no silicon channel, gate metal or fixed charge, and the layer was put at the interface by hand. The potentials have no explicit long-range electrostatics. PET-MAD's energies favour large dipoles more than r²SCAN's do, so it probably exaggerates differences between layers. The slab's free faces can set its gap. The melt's height is fixed by an assumed volume for each oxide, which the added thickness mostly repeats.", "note": "This is one small glass. Its step scatters from glass to glass by 0.6 to 1.2 V, depending on the layer, so only the mean of many is a prediction. A state's shares are as the DFT code divides it among the atoms, and another division would give other shares.", "zero_of_the_shifts": "The blank only adds HfO₂ to HfO₂, which should shift nothing, yet its vacuum step lies 0.26 ± 0.05 V from that of the stack with no layer, for an unknown cause. So the zero of these shifts is unsure by about that much, and those from the blank were mostly more negative than the measured ones.", "threshold_shift_of_all_cells_V": {"mean": -0.322, "standard_error": 0.075, "cells": 128, "mean_from_the_stack_with_no_layer": -0.057}, "r2SCAN": {"vacuum_step_hafnia_less_silica_eV": 0.031, "slab_gap_eV": 3.757, "highest_filled_state_shares": {"O": 0.95, "Si": 0.0, "Hf": 0.05, "Y": 0.0, "Ge": 0.0}, "lowest_empty_state_shares": {"O": 0.65, "Si": 0.16, "Hf": 0.02, "Y": 0.13, "Ge": 0.04}, "threshold_shift_V": -1.029, "largest_force_left_eV_per_angstrom": 0.119, "dopants": {"Ge": {"effective_coordination_number": 3.93, "oxygen_bond_angstrom": 1.745, "share_of_its_oxygens_on_Si": 0.5, "share_of_its_oxygens_on_Hf": 0.5}, "Y": {"effective_coordination_number": 5.26, "oxygen_bond_angstrom": 2.274, "share_of_its_oxygens_on_Si": 0.64, "share_of_its_oxygens_on_Hf": 0.36}}, "Si_O_Si_bridges": 40, "oxygens_on_one_Si": 16, "O_O_bonds": 0}, "structure_from_the_learned_potentials": {"cell_angstrom": [10.5, 10.5, 29.0], "elements": "O O Si Si Si Si O Si O O O Si O O O O O O O O Si Si Si Si O O O O O O O Si O O O O O O Si O Si O O O Si Si Si Si O O Si Si Si O O O Si O O O O O O Si Si Si O O O O O O Hf O O O Hf O Hf O O Hf Hf O Hf O O O O Hf O Hf Hf O O O O O O O O O O O O O O O O Hf O O Hf Hf O Hf O O O O Hf Hf Hf O Hf Hf Hf Hf O O O O O O Hf O O O O Hf Hf O O Hf O Y Ge O O Y O Y O O Y Y O O Ge Y O O O O O", "tags": "010000111110011101010010010000100010011011011011111011111011000100110000112111222221222122211122112221212111111212222112121212211211222112112121111111111111111111111", "positions_angstrom": [[1.488, 1.186, 6.844], [3.98, 1.672, 9.678], [5.208, 3.607, 6.188], [2.001, 6.512, 8.409], [0.108, 1.765, 7.539], [2.524, 10.424, 6.618], [0.045, 3.035, 11.735], [7.972, 1.089, 11.368], [2.108, 3.156, 10.406], [5.715, 9.051, 12.382], [8.32, 2.362, 10.453], [10.142, 4.735, 7.838], [2.964, 9.984, 8.137], [10.079, 8.418, 9.74], [4.417, 9.801, 10.402], [8.476, 1.092, 12.871], [0.076, 7.246, 5.045], [7.939, 7.968, 13.042], [6.92, 10.474, 6.057], [5.732, 6.626, 11.915], [5.449, 0.636, 6.391], [6.545, 5.991, 6.33], [0.88, 2.086, 10.669], [3.738, 6.014, 6.053], [5.057, 3.62, 7.805], [6.69, 4.212, 10.01], [7.717, 6.801, 5.574], [5.443, 2.107, 5.711], [2.614, 6.814, 5.22], [1.752, 9.341, 5.686], [2.029, 7.223, 9.882], [5.653, 4.68, 8.868], [9.348, 0.839, 7.029], [1.266, 7.563, 7.413], [7.434, 8.076, 10.423], [9.539, 5.99, 7.018], [3.376, 6.123, 7.638], [4.498, 4.588, 14.137], [0.438, 3.035, 13.337], [9.103, 8.836, 6.159], [5.179, 10.461, 11.748], [0.271, 1.789, 9.16], [10.342, 3.314, 7.058], [1.088, 0.741, 11.487], [8.302, 3.969, 10.329], [9.23, 7.217, 5.974], [3.697, 3.141, 10.313], [6.794, 7.858, 11.906], [4.26, 4.607, 9.765], [10.018, 4.125, 14.047], [5.264, 3.415, 15.121], [4.172, 0.146, 9.016], [4.307, 0.631, 14.571], [9.156, 4.479, 9.094], [0.144, 1.666, 14.164], [1.38, 8.57, 11.957], [0.65, 7.685, 10.786], [7.96, 9.428, 8.254], [6.351, 0.926, 11.25], [8.716, 10.314, 10.698], [6.523, 4.466, 5.762], [3.907, 4.44, 5.625], [3.986, 0.092, 5.871], [8.568, 9.029, 9.721], [1.427, 7.761, 5.796], [8.323, 10.082, 6.827], [4.315, 3.288, 11.86], [4.261, 0.61, 12.886], [5.176, 6.732, 5.863], [1.083, 5.178, 8.449], [6.45, 5.825, 7.98], [5.37, 0.556, 8.01], [7.469, 6.472, 19.855], [7.461, 5.488, 14.177], [7.479, 4.188, 22.133], [0.419, 0.202, 17.985], [9.501, 4.168, 18.351], [9.343, 5.433, 20.243], [7.48, 7.969, 23.512], [0.484, 6.723, 21.931], [3.979, 4.194, 22.143], [5.73, 5.305, 22.416], [3.978, 7.972, 23.518], [7.858, 5.555, 18.15], [5.73, 0.061, 22.425], [0.48, 4.193, 22.142], [9.229, 1.423, 23.905], [6.56, 2.925, 14.259], [2.228, 1.428, 23.912], [3.979, 2.724, 23.536], [5.73, 1.425, 23.902], [0.492, 6.85, 19.713], [2.068, 9.518, 18.473], [9.012, 2.521, 19.245], [2.23, 9.12, 23.949], [2.229, 3.873, 23.955], [2.875, 8.184, 16.828], [0.408, 8.18, 18.147], [9.226, 3.869, 23.954], [0.482, 9.447, 22.132], [3.972, 1.475, 21.949], [7.963, 9.664, 17.719], [2.228, 6.678, 23.896], [5.902, 7.059, 16.01], [7.478, 1.471, 21.947], [3.755, 2.988, 19.022], [0.653, 8.91, 15.051], [5.659, 5.588, 20.356], [2.769, 4.829, 16.473], [7.395, 5.616, 16.173], [10.377, 6.497, 11.469], [3.967, 6.723, 21.932], [7.538, 9.64, 19.628], [0.481, 7.97, 23.517], [5.732, 9.116, 23.944], [2.23, 0.066, 22.43], [7.48, 9.443, 22.126], [2.242, 5.547, 20.225], [5.807, 0.254, 20.241], [3.978, 9.448, 22.133], [4.042, 1.2, 19.719], [0.479, 2.724, 23.537], [4.259, 7.068, 19.926], [9.231, 6.673, 23.884], [0.107, 1.412, 19.617], [9.229, 5.304, 22.416], [2.229, 5.31, 22.421], [9.658, 9.094, 16.793], [8.769, 7.987, 19.831], [5.732, 3.87, 23.955], [8.673, 7.443, 15.994], [2.129, 0.412, 20.179], [5.728, 6.676, 23.883], [0.481, 1.475, 21.95], [7.479, 2.722, 23.533], [8.845, 10.287, 15.26], [9.196, 0.088, 20.327], [9.228, 9.114, 23.942], [0.563, 5.532, 18.234], [2.466, 4.414, 18.439], [9.231, 0.06, 22.425], [2.413, 8.093, 19.83], [7.478, 6.717, 21.929], [3.972, 6.362, 16.265], [8.694, 3.819, 16.493], [3.462, 7.607, 12.112], [2.385, 8.788, 15.248], [3.745, 0.016, 18.188], [2.87, 10.44, 14.924], [10.5, 10.277, 13.144], [8.343, 4.729, 11.738], [6.336, 4.558, 12.571], [6.055, 8.044, 19.619], [5.654, 4.401, 16.333], [7.062, 8.817, 15.061], [9.373, 6.031, 13.268], [4.266, 2.144, 15.202], [2.038, 3.192, 13.567], [3.216, 4.229, 12.946], [8.589, 2.094, 14.98], [5.59, 10.34, 15.06], [4.002, 6.139, 18.228], [0.926, 3.07, 18.679], [2.74, 5.688, 12.244], [3.324, 7.582, 14.351]]}, "structure_after_r2SCAN": {"cell_angstrom": [10.5, 10.5, 29.0], "elements": "O O Si Si Si Si O Si O O O Si O O O O O O O O Si Si Si Si O O O O O O O Si O O O O O O Si O Si O O O Si Si Si Si O O Si Si Si O O O Si O O O O O O Si Si Si O O O O O O Hf O O O Hf O Hf O O Hf Hf O Hf O O O O Hf O Hf Hf O O O O O O O O O O O O O O O O Hf O O Hf Hf O Hf O O O O Hf Hf Hf O Hf Hf Hf Hf O O O O O O Hf O O O O Hf Hf O O Hf O Y Ge O O Y O Y O O Y Y O O Ge Y O O O O O", "tags": "010000111110011101010010010000100010011011011011111011111011000100110000112111222221222122211122112221212111111212222112121212211211222112112121111111111111111111111", "positions_angstrom": [[1.488, 1.186, 6.844], [3.955, 1.666, 9.629], [5.208, 3.607, 6.188], [2.001, 6.512, 8.409], [0.108, 1.765, 7.539], [2.524, 10.424, 6.618], [-0.002, 2.973, 11.732], [7.974, 0.978, 11.272], [2.078, 3.139, 10.374], [5.615, 8.886, 12.283], [8.289, 2.27, 10.37], [10.142, 4.735, 7.838], [2.964, 9.984, 8.137], [10.086, 8.343, 9.642], [4.378, 9.745, 10.345], [8.429, 0.971, 12.782], [0.076, 7.246, 5.045], [7.822, 7.829, 13.015], [6.92, 10.474, 6.057], [5.711, 6.476, 11.758], [5.449, 0.636, 6.391], [6.545, 5.991, 6.33], [0.864, 2.057, 10.673], [3.738, 6.014, 6.053], [5.057, 3.62, 7.805], [6.696, 4.135, 9.955], [7.717, 6.801, 5.574], [5.443, 2.107, 5.711], [2.614, 6.814, 5.22], [1.752, 9.341, 5.686], [2.038, 7.195, 9.882], [5.653, 4.68, 8.868], [9.348, 0.839, 7.029], [1.266, 7.563, 7.413], [7.427, 8.025, 10.38], [9.539, 5.99, 7.018], [3.376, 6.123, 7.638], [4.451, 4.446, 14.057], [0.435, 3.039, 13.343], [9.103, 8.836, 6.159], [5.177, 10.333, 11.682], [0.26, 1.775, 9.153], [10.342, 3.314, 7.058], [1.092, 0.7, 11.464], [8.314, 3.883, 10.29], [9.23, 7.217, 5.974], [3.668, 3.125, 10.271], [6.741, 7.732, 11.836], [4.253, 4.608, 9.753], [10.473, 4.408, 13.972], [5.185, 3.207, 14.989], [4.172, 0.146, 9.016], [4.356, 0.463, 14.475], [9.143, 4.439, 9.06], [-0.063, 1.722, 14.156], [1.359, 8.512, 11.923], [0.614, 7.653, 10.756], [7.96, 9.428, 8.254], [6.369, 0.736, 11.121], [8.794, 10.234, 10.65], [6.523, 4.466, 5.762], [3.907, 4.44, 5.625], [3.986, 0.092, 5.871], [8.58, 8.958, 9.688], [1.427, 7.761, 5.796], [8.323, 10.082, 6.827], [4.309, 3.195, 11.792], [4.303, 0.54, 12.808], [5.176, 6.732, 5.863], [1.083, 5.178, 8.449], [6.45, 5.825, 7.98], [5.37, 0.556, 8.01], [7.452, 6.058, 19.55], [7.472, 5.216, 14.0], [7.452, 3.736, 21.794], [0.387, -0.24, 17.68], [9.496, 3.74, 18.028], [9.343, 5.007, 19.914], [7.453, 7.517, 23.173], [0.457, 6.27, 21.591], [3.952, 3.741, 21.803], [5.703, 4.852, 22.077], [3.95, 7.52, 23.179], [7.87, 5.114, 17.884], [5.703, -0.392, 22.086], [0.452, 3.74, 21.803], [9.202, 0.971, 23.566], [6.432, 2.711, 14.08], [2.201, 0.976, 23.573], [3.952, 2.272, 23.197], [5.702, 0.973, 23.563], [0.525, 6.367, 19.401], [2.063, 9.095, 18.234], [8.975, 2.079, 18.892], [2.202, 8.668, 23.61], [2.202, 3.42, 23.616], [2.891, 7.801, 16.616], [0.419, 7.747, 17.88], [9.199, 3.416, 23.615], [0.455, 8.994, 21.793], [3.945, 1.022, 21.61], [7.882, 9.232, 17.322], [2.201, 6.225, 23.556], [5.916, 6.779, 15.856], [7.451, 1.018, 21.608], [3.73, 2.558, 18.664], [0.723, 8.681, 14.894], [5.64, 5.16, 20.012], [2.745, 4.442, 16.136], [7.411, 5.343, 15.955], [10.312, 6.467, 11.389], [3.94, 6.27, 21.593], [7.492, 9.223, 19.278], [0.454, 7.518, 23.178], [5.704, 8.664, 23.605], [2.202, -0.386, 22.091], [7.452, 8.991, 21.787], [2.19, 5.078, 19.894], [5.783, -0.176, 19.895], [3.95, 8.995, 21.793], [4.028, 0.793, 19.398], [0.452, 2.271, 23.198], [4.264, 6.637, 19.609], [9.203, 6.221, 23.545], [0.069, 0.994, 19.315], [9.202, 4.852, 22.077], [2.202, 4.858, 22.082], [9.744, 8.737, 16.555], [8.702, 7.592, 19.457], [5.705, 3.418, 23.616], [8.736, 7.07, 15.704], [2.11, -0.008, 19.859], [5.7, 6.224, 23.544], [0.454, 1.023, 21.61], [7.452, 2.269, 23.194], [8.931, 9.968, 15.027], [9.16, -0.347, 19.971], [9.201, 8.661, 23.603], [0.553, 5.102, 17.878], [2.436, 3.98, 18.086], [9.204, -0.392, 22.086], [2.414, 7.653, 19.555], [7.45, 6.264, 21.589], [3.983, 5.954, 15.983], [8.649, 3.447, 16.18], [3.448, 7.405, 11.936], [2.458, 8.493, 15.068], [3.73, -0.41, 17.884], [2.98, 10.138, 14.782], [10.528, 10.25, 13.141], [8.359, 4.62, 11.692], [6.315, 4.399, 12.434], [6.02, 7.624, 19.268], [5.62, 4.173, 16.195], [7.023, 8.592, 15.121], [9.368, 6.042, 13.257], [4.192, 1.947, 15.142], [2.069, 2.858, 13.404], [3.147, 4.059, 12.887], [8.319, 1.656, 14.9], [5.738, 10.304, 14.926], [3.924, 5.699, 17.937], [0.896, 2.632, 18.37], [2.683, 5.502, 12.146], [3.379, 7.314, 14.143]]}, "run_times": ["melt and quench of 2 cells with the learned potential PET-MAD, 64 runs (165 atoms): 2,286 to 6,324 s each on 4 vCPUs (AMD EPYC, Intel Xeon).", "r²SCAN relaxation, 128 runs (165 atoms): 93 to 1,275 s each on 16 vCPUs (AMD EPYC, Intel Xeon).", "HSE06 single point, 4 runs (165 atoms): 415 to 929 s each on 16 vCPUs (AMD EPYC, Intel Xeon)."]}